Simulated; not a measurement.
{"material": "amorphous B₄₅Si₃₂Zr₂₃ oxynitride with 20% N", "family": "silicate glasses and oxynitrides", "design": {"base": "B", "second": "Si", "second_percent": 32, "third": "Zr", "third_percent": 23, "fourth": null, "fourth_percent": 0, "nitrogen": 20}, "nominal_atomic_percent": {"B": 17.22, "N": 12.35, "O": 49.39, "Si": 12.24, "Zr": 8.8}, "method": "One cell of this glass, which learned potentials quenched from the melt and DFT then relaxed. One cell's values scatter about the glass's. Springs kept the hot anions from pairing. So fast a quench leaves more disorder than a real glass has, and the composition may really crystallise or unmix. VASP then calculated the cells in r²SCAN+rVV10 at one k-point, without spin. A cell counts as relaxed if no force is over 0.15 eV/Å. A learned potential proposes how the ions follow a strain or a field, and directions in which it slides are pinned. That can leave one cell's modulus a fifth too high. The moduli are Voigt's averages, an upper bound. Neighbours are counted within 1.32 times the cation's usual distance to its three nearest anions, and their means are over the cations. The mean bond length averages each kind of bond's median. The formation energy is from the elements' crystals and molecules, whose runs had their own cutoff and k-meshes, with no correction. The electrons' responses are plain r²SCAN's. The spectrum is of independent electrons on a finer mesh, with the empty bands raised by HSE06's shift. Tauc's line is fitted where α is 30,000 to 200,000 per cm, and no gap is given where it ends well below the cells' lowest transitions. The index is at 633 nm, from ε∞ in a finite field, with that spectrum's dispersion.", "check_against_measurements": {"summary": "Against measurements on dense films and bulk glasses of oxides and oxynitrides, this method's mean error, and its root-mean-square error in a change, were: density 1% low and 5% (45 cases); Young's modulus 18% low and 21% (29 cases); index 1% high and 3% (34 cases); dielectric constant κ 3% low and 37% (76 cases); Tauc gap 13% low and 23% (31 cases, and 1 with no value). Over amorphous materials of all sorts, they were 1% high and 2% for 50 bond lengths, and 1% high and 13% for 53 coordination numbers. No formation energy or thermal conductivity was compared.", "properties": {"density": {"bar": "met", "least_change_taken_as_resolved": "12%"}, "Young's modulus": {"bar": "missed, with an error in a change of 21% (23% among films), against a bar of 11% and 64% for predicting no change", "least_change_taken_as_resolved": "26%"}, "refractive index": {"bar": "missed, with an error in a change of 4.1% among films, against a bar of 3.5% and 19% for predicting no change", "least_change_taken_as_resolved": "7%"}, "dielectric constant κ": {"bar": "missed, with an error in a change of 37% (45% among films), against a bar of 15% and 90% for predicting no change", "least_change_taken_as_resolved": "57%"}, "Tauc gap": {"bar": "missed, with an error in a change of 23%, against a bar of 9% and 39% for predicting no change", "least_change_taken_as_resolved": "26%"}, "mean bond length": {"bar": "missed, with an error in a change of 2.7% among films, against a bar of 2% and 22% for predicting no change", "least_change_taken_as_resolved": "4%"}, "mean coordination number": {"bar": "missed, with an error in a change of 13% (15% among films), against a bar of 10% and 69% for predicting no change", "least_change_taken_as_resolved": "17%"}}}, "atoms_in_the_cell": {"B": 18, "N": 12, "O": 51, "Si": 12, "Zr": 9}, "density_g_per_cm3": 3.039, "mean_coordination": 3.897, "mean_bond_length_angstrom": 1.717, "formation_energy_ev_per_atom": -2.529, "failures": ["It gave no elastic constants. They came out unstable, which this method's noise can cause."], "structure_from_the_learned_potential": {"cubic_cell_side_angstrom": 10.932, "positions_angstrom": {"B": [[1.908, 0.137, 0.817], [2.211, 4.23, 4.952], [0.127, 7.682, 3.725], [9.185, 3.871, 3.503], [8.065, 6.24, 10.901], [10.204, 4.476, 8.281], [6.031, 7.175, 2.093], [10.27, 0.994, 1.382], [1.21, 9.336, 5.309], [7.278, 1.043, 10.807], [6.181, 4.075, 7.706], [8.337, 3.517, 6.848], [5.839, 4.91, 10.572], [4.326, 7.116, 5.215], [0.219, 9.515, 0.715], [3.926, 6.361, 0.518], [7.022, 4.868, 2.751], [5.584, 0.834, 6.935]], "N": [[8.279, 4.109, 2.598], [2.787, 5.523, 1.083], [6.403, 8.514, 2.099], [1.653, 9.641, 0.528], [4.923, 7.277, 6.365], [3.732, 6.967, 4.042], [3.024, 3.105, 1.94], [10.794, 1.724, 6.172], [9.661, 4.091, 6.981], [5.922, 10.766, 7.703], [0.92, 10.163, 6.435], [0.149, 8.389, 4.933]], "O": [[7.588, 10.64, 10.814], [5.783, 8.25, 8.64], [5.951, 1.157, 10.248], [2.601, 1.403, 6.233], [2.478, 6.832, 8.163], [10.495, 10.713, 0.8], [8.864, 0.192, 4.985], [2.3, 0.933, 10.749], [5.829, 4.381, 3.097], [3.794, 1.316, 3.925], [9.282, 10.76, 7.469], [7.179, 0.497, 2.988], [5.155, 4.92, 7.919], [9.632, 4.052, 9.438], [8.089, 8.412, 6.356], [7.2, 5.126, 10.643], [0.456, 4.419, 1.181], [10.094, 3.653, 4.369], [4.892, 5.9, 10.362], [2.42, 9.349, 4.59], [3.828, 2.098, 9.031], [7.261, 4.366, 6.932], [3.52, 3.645, 5.062], [7.946, 2.146, 0.178], [3.586, 8.974, 2.216], [5.342, 3.654, 10.727], [10.096, 6.97, 3.033], [8.164, 2.194, 6.525], [4.325, 9.843, 10.681], [7.729, 7.522, 10.858], [8.968, 9.522, 2.947], [10.429, 8.371, 0.839], [5.166, 1.748, 6.114], [0.433, 5.184, 8.24], [9.261, 5.868, 0.588], [1.952, 3.412, 10.223], [1.309, 3.954, 5.925], [1.334, 1.381, 8.39], [0.898, 6.727, 10.259], [7.112, 6.274, 2.482], [5.582, 9.766, 4.834], [9.727, 1.11, 2.641], [4.603, 0.679, 1.731], [1.348, 7.656, 2.881], [4.876, 6.481, 1.699], [6.229, 2.877, 8.382], [3.418, 7.543, 10.864], [1.997, 4.968, 3.885], [2.006, 0.576, 2.108], [10.817, 7.747, 8.054], [10.575, 2.109, 0.697]], "Si": [[5.271, 2.486, 9.617], [1.194, 0.844, 6.825], [10.745, 3.381, 5.891], [0.928, 6.669, 8.651], [9.26, 0.973, 6.351], [3.732, 2.034, 5.34], [3.223, 8.996, 0.57], [3.362, 1.505, 2.341], [2.049, 3.969, 0.832], [2.786, 8.247, 3.467], [8.684, 0.107, 3.382], [2.283, 1.972, 9.546]], "Zr": [[6.018, 9.938, 9.72], [8.548, 7.971, 1.866], [4.428, 6.722, 8.348], [9.324, 3.62, 0.407], [10.012, 8.958, 6.736], [6.249, 8.934, 6.498], [3.838, 4.909, 2.886], [5.605, 10.264, 2.905], [0.52, 6.463, 1.175]]}}, "structure_relaxed_by_dft": {"cubic_cell_side_angstrom": 10.849, "positions_angstrom": {"B": [[1.856, 0.152, 0.868], [2.22, 4.204, 4.981], [0.083, 7.683, 3.619], [9.13, 3.92, 3.504], [7.924, 6.247, 10.699], [10.046, 4.396, 8.25], [5.95, 7.204, 1.998], [10.255, 1.068, 1.581], [1.188, 9.278, 5.245], [7.405, 0.876, 10.836], [6.061, 3.975, 7.636], [8.211, 3.476, 6.771], [5.767, 4.764, 10.519], [4.247, 7.046, 5.137], [0.222, 9.525, 0.65], [3.876, 6.302, 0.463], [6.986, 4.961, 2.745], [5.579, 0.743, 6.96]], "N": [[8.234, 4.2, 2.596], [2.726, 5.545, 1.064], [6.292, 8.555, 1.919], [1.649, 9.584, 0.457], [4.841, 7.117, 6.298], [3.706, 6.972, 3.931], [2.945, 3.125, 1.936], [10.693, 1.7, 6.167], [9.527, 4.071, 6.931], [5.96, 10.586, 7.704], [0.906, 10.056, 6.403], [0.115, 8.357, 4.839]], "O": [[7.694, 10.383, 0.066], [5.671, 8.086, 8.533], [6.134, 0.987, 10.163], [2.567, 1.338, 6.068], [2.377, 6.738, 7.953], [10.534, 10.764, 0.898], [8.817, 0.019, 5.095], [2.177, 1.031, 10.767], [5.8, 4.47, 3.125], [3.943, 1.33, 3.854], [9.203, 10.665, 7.557], [7.127, 0.54, 3.102], [4.973, 4.744, 7.809], [9.449, 3.927, 9.378], [7.976, 8.266, 6.269], [7.11, 5.079, 10.549], [0.418, 4.493, 1.055], [10.054, 3.667, 4.346], [4.774, 5.687, 10.252], [2.39, 9.332, 4.511], [3.908, 1.917, 9.075], [7.109, 4.293, 6.816], [3.529, 3.601, 5.045], [8.024, 2.001, 0.334], [3.565, 8.938, 2.109], [5.384, 3.48, 10.766], [9.981, 6.991, 2.887], [8.066, 2.142, 6.457], [4.317, 9.825, 10.509], [7.545, 7.528, 10.57], [8.866, 9.437, 2.945], [10.274, 8.429, 0.685], [5.143, 1.679, 6.159], [0.372, 5.078, 8.293], [9.132, 5.95, 0.475], [2.032, 3.447, 10.082], [1.316, 3.913, 5.955], [1.414, 1.365, 8.314], [0.92, 6.833, 10.112], [7.058, 6.358, 2.424], [5.476, 9.634, 4.764], [9.714, 1.076, 2.844], [4.612, 0.773, 1.614], [1.319, 7.671, 2.782], [4.838, 6.46, 1.615], [6.251, 2.837, 8.401], [3.476, 7.499, 10.646], [2.001, 4.981, 3.938], [2.056, 0.523, 2.177], [10.62, 7.6, 7.888], [10.552, 2.239, 0.995]], "Si": [[5.358, 2.314, 9.64], [1.2, 0.814, 6.767], [10.659, 3.361, 5.882], [0.861, 6.599, 8.519], [9.178, 0.932, 6.406], [3.771, 1.99, 5.301], [3.22, 8.95, 0.454], [3.367, 1.538, 2.3], [2.014, 3.988, 0.787], [2.76, 8.247, 3.375], [8.615, 0.073, 3.485], [2.332, 1.956, 9.49]], "Zr": [[6.106, 9.649, 9.741], [8.439, 8.035, 1.692], [4.307, 6.577, 8.264], [9.237, 3.628, 0.463], [9.861, 8.897, 6.636], [6.139, 8.792, 6.436], [3.797, 4.923, 2.873], [5.53, 10.262, 2.861], [0.482, 6.521, 1.089]]}}, "run_times": ["melt and quench on the learned potential PET-MAD-S 1.6 (with VASP's single points, to correct its pressure), 6 runs (97 to 102 atoms): 5,375 to 7,012 s each on 4 vCPUs (AMD EPYC).", "r²SCAN+rVV10 relaxation in VASP, 6 runs (97 to 102 atoms): 197 to 880 s each on 16 vCPUs (AMD EPYC, Intel Xeon).", "r²SCAN response to a field in VASP, 4 runs (97 to 102 atoms): 792 to 2,006 s each on 16 vCPUs (AMD EPYC, Intel Xeon).", "r²SCAN+rVV10 force constants in VASP, 4 runs (97 to 102 atoms): 418 to 543 s each on 16 vCPUs (AMD EPYC, Intel Xeon).", "r²SCAN+rVV10 elastic constants in VASP, 4 runs (97 to 102 atoms): 931 to 1,855 s each on 16 vCPUs (AMD EPYC).", "HSE06 levels in VASP, 4 runs (97 to 102 atoms): 125 to 190 s each on 16 vCPUs (AMD EPYC).", "r²SCAN optical spectrum in VASP, 4 runs (97 to 102 atoms): 391 to 637 s each on 16 vCPUs (AMD EPYC, Intel Xeon).", "r²SCAN response to a field in VASP (again, by damped steps, as the Born charges had missed their sum rule) (99 atoms): 1,594 s on 16 vCPUs (AMD EPYC).", "r²SCAN+rVV10 elastic constants in VASP, with no result, 2 runs: 604 to 648 s each on 16 vCPUs (Intel Xeon)."]}